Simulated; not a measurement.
{"formula": "Li(H2SeO3)(HSeO3)", "space_group": "Pc", "property": "relaxed structure and ground state", "method": {"name": "PBE", "program": "VASP 6.6.1", "in_general": "The crystal is relaxed with density functional theory in VASP, a plane-wave PAW code, using PBE, a GGA functional, with spin. DFT starts from a learned potential's guess (PET-MAD or PET-OMat) where that lies near the starting structure, and from the starting structure too where the guess goes far. A few collinear magnetic orders are tried wherever a moment survives, and the relaxation keeps the starting symmetry unless such an order lowers it. All this is at 0 K, for perfectly ordered crystals, without zero-point energy, spin–orbit coupling, a Hubbard U or long-range dispersion forces. VASP gives the energies, forces and stresses, and our own optimiser moves the atoms and the cell, with the stress corrected for the finite cutoff."}, "structure": {"cell": {"a": 5.569, "b": 8.493, "c": 7.197, "beta": 122.78}, "sites": [["Li", "2a", 0, 0.2142, 0], ["H", "2a", -0.0081, 0.3756, 0.6106], ["H", "2a", 0.4994, 0.2255, 0.5634], ["H", "2a", 0.9054, 0.1492, 0.3334], ["Se", "2a", 0.3287, 0.1033, 0.7757], ["Se", "2a", 0.6084, 0.3764, 0.2336], ["O", "2a", 0.0798, 0.0301, 0.5216], ["O", "2a", 0.1635, 0.2616, 0.8063], ["O", "2a", 0.4095, 0.274, 0.3014], ["O", "2a", 0.5772, 0.2052, 0.7241], ["O", "2a", 0.8075, 0.2247, 0.1987], ["O", "2a", 0.8841, 0.4597, 0.4878]], "relaxed_in": "PBE", "starting_structure": "a measured one, of the deuterated compound, from the Crystallography Open Database", "before_relaxation": {"space_group": "Pc", "cell": {"a": 5.447, "b": 7.903, "c": 7.148, "beta": 122.41}, "sites": [["Li", "2a", 0, 0.2433, 0], ["H", "2a", 0.0133, 0.3876, 0.6077], ["H", "2a", 0.4988, 0.2275, 0.5542], ["H", "2a", 0.9005, 0.1484, 0.3247], ["Se", "2a", 0.3295, 0.1008, 0.7674], ["Se", "2a", 0.6189, 0.3946, 0.2291], ["O", "2a", 0.0779, 0.0248, 0.519], ["O", "2a", 0.1717, 0.2737, 0.7975], ["O", "2a", 0.4168, 0.2912, 0.299], ["O", "2a", 0.5755, 0.2012, 0.7121], ["O", "2a", 0.8042, 0.2299, 0.1921], ["O", "2a", 0.9005, 0.4781, 0.4757]]}}, "values": {"volume_Å3_per_atom": 11.93, "density_g_per_cm3": 3.06, "formation_energy_eV_per_atom": -1.049, "band_gap_eV": 4.29, "least_direct_gap_eV": 4.34, "magnetic_order": "none"}, "measured": ["Measured at an unlisted temperature: a = 5.447 Å, b = 7.903 Å, c = 7.148 Å and β = 122.41° (Liminga and Tellgren, Acta Crystallographica B 38, 1551, 1982; COD 2107041). That crystal had deuterium in place of hydrogen. The relaxed volume is 10.2% larger. In the measured cell, the relaxed fractional coordinates put every atom within 0.24 Å of its measured place."], "notes_on_the_results": {"notes": ["Relaxed Li(H₂SeO₃)(HSeO₃): space group Pc, 24 atoms in the primitive cell, 11.93 Å³ per atom, 3.06 g/cm³", "Neighbours: Li has 6 O (5 at 2.08 to 2.21 and 1 at 2.83 Å) [LiO₆ octahedron, uneven bonds, angles 78 to 99°]. H1, H2 and H3 have 1 O at 1.01 to 1.04 Å, and face 1 O at 1.54 to 1.72 Å (O–H···O 172 to 175°). Se1 and Se2 have 3 O at 1.68 to 1.83 Å [SeO₃ trigonal pyramid]. O1 and O2 have 1 H at 1.54 Å on another atom, 1 Se at 1.71 Å and 1 Li at 2.08 to 2.11 Å. O3 has 1 Se at 1.68 Å and 1 Li at 2.19 Å. O4 and O5 have 1 H at 1.01 to 1.04 Å, 1 Se at 1.80 to 1.83 Å and 1 Li at 2.10 to 2.21 Å. O6 has 1 H at 1.04 Å, 1 Se at 1.78 Å and 1 Li at 2.83 Å. The shortest Li–Se distance is 3.17 Å.", "The strongest bonds, judged by their lengths, form layers, and the shortest contact between those is Li–O at 2.83 Å.", "Formation energy: −1.049 eV per atom, from bcc Li (space group Im-3m), H₂ molecules, trigonal Se (space group P3_121) and O₂ molecules.", "Magnetism: no moments survive from a start with parallel spins.", "Band gap (PBE): 4.29 eV, indirect, from the zone-boundary point k = (0.5, 0, 0) to the zone-boundary point k = (0.5, 0.5, 0). The least direct gap is 4.34 eV, at the zone-boundary point k = (0.5, 0.5, 0). Here k is in the reciprocal axes of the conventional cell."]}, "run_times": {"this_calculation": ["The learned potential PET-MAD, first guess at the structure, which DFT may not use (24 atoms): 11 s on 4 vCPUs (Intel Xeon).", "VASP, PBE single point (24 atoms, 20 k-points, spin-polarised, light settings): 38 s on 32 vCPUs (Intel Xeon).", "The learned potential PET-OMat, finite-difference Hessian to precondition DFT's relaxation, 3 runs (24 atoms): 11 to 12 s each on 4 vCPUs (Intel Xeon), summing to 34 s.", "VASP, PBE relaxation, 3 runs (24 atoms): from 75 s (20 k-points, 3 steps) to 2.9 min (90 k-points, 3 steps) on 32 vCPUs (AMD EPYC), summing to 7.0 min.", "VASP, PBE single point with band energies (24 atoms, 32 k-points, bands at 109 k-points): 1.8 min on 32 vCPUs (AMD EPYC).", "Together these used 5.1 vCPU-hours."]}}